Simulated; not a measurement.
{"formula": "Ag3IrCl8", "space_group": "C222", "property": "orbital make-up of the electronic states", "method": {"name": "r²SCAN+rVV10, with Löwdin's projections of the states", "program": "our DFT code", "known_error": "In our tests on 61 crystals, our DFT code and VASP agreed within 0.05 eV on a centre and 1 point on a share nine times in ten, but another choice of orbitals often changes a share by 10 to 60% of itself, and typically moves a centre by 0.1 eV, or by 0.3 for an early metal's d and 0.7 for a metal's p."}, "notes": ["Our DFT code projects the states on free atoms' orbitals, made orthogonal by Löwdin's method, and our own script averages over energy, so counts and shares are approximate.", "A shell's centre is the mean energy of the middle 80% of its filled states, over all its element's atoms, and its marks are the means around their 10% and 90% points. Its count includes its share of the bonds, so a formally empty shell has one too.", "Energies are from the Fermi level, and states are counted down to −12 eV, or −17 for Cl 3p. A shell may have gaps between its marks, so its centre is a mean and needn't be a level. Weight in a distant band can pull a mark far out, and the centre too.", "Densities of states are of both spins, and are converged to about 5%, except beside narrow peaks and in dips. Those at the Fermi level are averaged over about 0.1 eV, so beside a steep edge they take in its tail.", "The rest of the states lies in shells that aren't named, such as most elements' outer s, or in no orbital, as between the atoms. Most metals' empty p shells aren't projected on, so their neighbours' counts and shares take in part of that weight.", "These states are calculated without spin–orbit coupling, which would split Ir 5d.", "The remaining notes are on the crystal's structure and ground state.", "Without a U, r²SCAN+rVV10 can turn an insulating oxide or halide with moments into a metal.", "r²SCAN+rVV10 can give a metal moments that are too large, or that the real one lacks, and can choose the wrong order."], "values": {"filled_shells": {"Ag 4d": {"electrons_per_atom": 9.7, "centre_eV": -2.83, "lower_mark_eV": -4.6, "upper_mark_eV": -1.1}, "Ir 5d": {"electrons_per_atom": 7.3, "centre_eV": -2.86, "lower_mark_eV": -5.4, "upper_mark_eV": -0.3}, "Cl 3p": {"electrons_per_atom": 5.4, "centre_eV": -3.14, "lower_mark_eV": -5.3, "upper_mark_eV": -0.8}}, "states_at_the_fermi_level_per_eV_per_atom": 0.32, "mean_states_per_eV_per_atom_in_ranges_from_the_fermi_level": {"−1.5 to 0 eV": 0.89, "−0.3 to 0 eV": 0.72, "0 to 0.3 eV": 0.43, "0 to 1.5 eV": 0.11}, "shares_at_the_fermi_level_percent": {"Cl 3p": 51, "Ag 4d": 29, "Ir 5d": 18, "the rest": 2}, "states_at_the_fermi_level_per_eV_per_atom_of_its_element": {"Ag 4d": 0.37, "Ir 5d": 0.69, "Cl 3p": 0.25}}, "structure": {"cell": {"a": 6.956, "b": 10.858, "c": 7.581}, "sites": [["Ag", "2a", 0, 0, 0], ["Ag", "4k", 0.25, 0.25, 0.7549], ["Ir", "2d", 0, 0, 0.5], ["Cl", "4g", 0, 0.2267, 0], ["Cl", "4h", 0, 0.2148, 0.5], ["Cl", "8l", 0.2396, -0.003, 0.7154]], "relaxed_in": "r²SCAN+rVV10", "starting_structure": "a calculated one from the Alexandria database"}, "ground_state": {"method": "r²SCAN+rVV10", "program": "our DFT code", "energy_above_hull_meV_per_atom": 2, "magnetic_order": "antiferromagnetic"}, "notes_on_the_results": {"notes": ["Within 1.5 eV of the Fermi level the density of states, per eV and atom and averaged over about 0.1 eV, is highest (1.43) at the lower end of that range. Within 1.5 eV of the Fermi level it is lowest (0.000) at +1.45 eV.", "The remaining notes are on the crystal's structure and ground state.", "Spin–orbit coupling takes the ground state's density of states at the Fermi level from 0.32 to 0.42 per eV per atom."]}, "run_times": {"this_property": ["Our DFT code, r²SCAN+rVV10 single point with density of states (24 atoms, 96 k-points, 539-point k-mesh for the density of states, spin-polarised): 5.4 min on 16 vCPUs (Intel Xeon)."]}}